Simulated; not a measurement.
{"material": "amorphous Al₇₉Sr₂₁ oxide", "nominal_atomic_percent": {"Al": 32.99, "O": 58.25, "Sr": 8.77}, "how_its_cells_were_made": "The learned potential PET-MAD-S 1.6 cooled 6 melts of about 102 atoms (starting temperature 3500 to 3700 K) at 77 to 82 K/ps, with its pressure corrected to DFT's, to 45% of their starting temperature, and then to 300 K in a few ps. VASP, in r²SCAN+rVV10 without spin, then relaxed each glass's atoms and volume at 0 K. Springs kept the hot anions from pairing. So fast a quench leaves more disorder than a real glass has, and the composition may really crystallise or unmix.", "cell": "Number 2 of 6. One cell's values scatter about the glass's.", "atoms_in_the_cell": {"Al": 34, "O": 60, "Sr": 9}, "structure": {"method": "A learned potential's quench, last relaxed in r²SCAN+rVV10 by our DFT code.", "cubic_cell_side_angstrom": 11.03, "positions_angstrom": {"Al": [[8.55, 9.52, 10.37], [1.95, 5.59, 2.25], [10.67, 4.88, 0.55], [0.61, 0.9, 6.0], [7.87, 1.38, 3.01], [10.69, 7.9, 1.49], [3.36, 0.46, 10.27], [7.19, 7.92, 5.39], [3.49, 1.84, 7.0], [4.13, 6.15, 9.8], [8.53, 5.4, 6.99], [1.27, 7.87, 4.13], [0.14, 10.4, 3.26], [2.86, 10.4, 4.96], [5.79, 9.63, 0.42], [1.59, 7.95, 10.16], [9.0, 4.07, 2.95], [9.16, 2.41, 5.74], [2.24, 10.29, 7.84], [8.49, 2.9, 0.25], [3.34, 4.02, 4.46], [9.37, 6.84, 4.35], [10.96, 5.41, 8.79], [2.63, 4.33, 7.73], [0.35, 10.64, 0.21], [6.97, 7.31, 8.56], [5.2, 9.36, 3.32], [7.33, 3.91, 9.27], [4.89, 1.4, 4.43], [4.11, 6.87, 3.87], [3.97, 7.56, 1.24], [4.44, 3.17, 9.74], [8.92, 10.64, 5.21], [8.28, 9.27, 2.55]], "O": [[7.74, 1.78, 1.35], [8.43, 10.81, 3.51], [8.38, 8.21, 9.16], [8.5, 9.11, 5.81], [2.89, 3.61, 6.12], [0.36, 0.35, 1.86], [10.07, 5.98, 7.39], [3.88, 2.59, 3.56], [6.49, 7.85, 6.98], [8.93, 2.56, 3.95], [10.85, 2.43, 6.19], [5.0, 1.69, 6.16], [0.95, 4.28, 7.96], [9.94, 10.62, 10.19], [2.97, 9.56, 6.43], [10.24, 8.99, 2.84], [3.69, 6.06, 2.22], [7.36, 4.24, 10.99], [3.02, 7.17, 10.83], [1.08, 7.13, 2.5], [8.39, 3.73, 6.54], [3.46, 0.44, 8.39], [4.19, 10.22, 0.07], [6.37, 1.83, 3.72], [8.06, 7.79, 3.55], [2.66, 7.11, 4.86], [2.35, 0.98, 5.65], [7.35, 4.6, 2.78], [3.25, 2.9, 8.47], [8.74, 8.75, 0.92], [5.92, 2.98, 8.83], [1.32, 4.63, 0.95], [8.42, 0.91, 6.26], [9.97, 6.37, 1.06], [4.02, 1.97, 10.96], [4.57, 5.29, 4.6], [6.45, 9.84, 2.19], [10.88, 7.44, 5.09], [0.66, 0.01, 7.49], [6.96, 10.26, 10.3], [1.9, 4.43, 3.57], [7.49, 5.5, 8.4], [1.62, 9.66, 3.96], [8.07, 6.31, 5.55], [10.27, 4.35, 9.98], [0.71, 8.88, 0.4], [10.64, 0.03, 4.84], [5.55, 8.03, 4.5], [4.39, 10.74, 4.13], [3.31, 5.78, 8.28], [5.42, 7.15, 9.27], [9.9, 5.25, 3.83], [8.46, 2.45, 9.53], [9.75, 3.57, 1.39], [4.47, 4.66, 10.62], [5.59, 7.87, 0.77], [3.83, 8.46, 2.74], [0.44, 6.87, 9.51], [1.59, 0.66, 10.54], [1.96, 8.97, 8.85]], "Sr": [[10.85, 2.04, 8.92], [6.84, 0.81, 8.28], [10.4, 8.44, 7.63], [6.54, 4.08, 4.97], [5.61, 3.33, 1.59], [7.51, 6.44, 1.07], [1.95, 2.33, 1.64], [4.13, 7.59, 6.97], [0.52, 4.87, 5.55]]}}, "density": {"method": "The volume that VASP's r²SCAN+rVV10 gave after the learned potential's quench.", "known_error": "It was 4% from the measured density (root mean square) in 45 oxide glasses and dense films.", "g_per_cm3": 3.3}, "thermal_conductivity": {"method": "Calculated by the harmonic theory of Allen and Feldman, in r²SCAN+rVV10 without spin, by our plane-wave PAW DFT code. That relaxed the cell's atoms again at its volume, to 0.003 eV/Å, and found its force constants by perturbation theory, at 500 eV and Γ. They were interpolated to 4×4×4 wavevectors, with the long-ranged forces of the Born charges. A mode's diffusivity sums its couplings to the others by the heat flux, and we gave that sum's delta function a Gaussian's standard deviation of 1.3 meV, which is four spacings of the lower half of the modes. The modes have Bose–Einstein statistics, and the structure is frozen at every temperature. Anharmonicity, the long free paths of sound waves, any electrons' heat and a film's interfaces are left out.", "known_error": "It usually reads low, and it failed its check on films. For about 55 bulk oxide glasses at room temperature, it gave a median 0.8 of the measured value, and 0.65 to 1.1 for eight in ten. About a quarter of those were measured as diffusivities, which we multiplied by our own heat capacities. For 19 oxide and nitride films the median was 0.8 too, but that range was 0.5 to 1.6, and it predicted the changes between one laboratory's films no better than assuming none. In–Zn and In–Ga–Zn oxides read 0.45 to 0.75, and no oxide of Hf or Zr could be checked. Other temperatures are nearly unchecked, and the cold values can be much lower still, as Si₃N₄'s was at 100 K.", "at_300_k_w_per_m_k": 1.01, "along_x_y_and_z_at_300_k_w_per_m_k": [0.998, 0.976, 1.06], "by_temperature_w_per_m_k": {"100 K": 0.457, "150 K": 0.672, "200 K": 0.824, "250 K": 0.932, "300 K": 1.01, "400 K": 1.11, "500 K": 1.17, "600 K": 1.2}}, "dielectric_response": {"method": "Perturbation theory in r²SCAN+rVV10 by our DFT code, on a shifted 2×2×2 mesh, with the ions' part from the harmonic modes at Γ. One soft mode can dominate that part in a cell.", "known_error": "These weren't themselves checked against measurements. In 356 oxide cells both constants were a median 2% above those of a method in VASP, whose static constant erred by about 25% against measured oxides. That one was 1.6 to 1.8 times too high for five of nine films with much La or Zr, and only 0.4 to 0.6 of the four highest measured constants, those of Nb₂O₅, SrTa₂O₆, LaLuO₃ and a bismuth borate.", "electronic_dielectric_constant": 2.74, "static_dielectric_constant": 9.14, "mean_born_charges_e": {"Al": 2.58, "O": -1.83, "Sr": 2.43}}, "run_times": ["r²SCAN+rVV10 relaxation, perturbation theory with a field and Allen–Feldman sums in our DFT code (103 atoms): 413 s on 16 vCPUs (AMD EPYC)."]}